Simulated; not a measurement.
{"formula": "HfS2", "space_group": "P-3m1", "property": "point defect", "of": {"defect": "F on S's site"}, "method": {"name": "DD-RSH-CAM supercell at one k-point, with the atoms held where r²SCAN+rVV10 left them after a search in PBEsol, and corrected for its size", "program": "VASP 6.6.1, with our DFT code for the band gap and the permittivities, and pydefect 0.10.1 for the correction", "known_error": "Seventeen donors' levels were 0.19 eV from measured ones on average, but the six deeper than 0.1 eV were 0.4 off and the worst 1.7."}, "notes": ["Charges from +1 to −1 were calculated, in a supercell of 54 atoms whose images lie 10.9 Å apart. There, at one mean-value k-point, away from Γ, VASP relaxed eight defect structures with PBEsol, and then, with r²SCAN+rVV10, the best at each charge that the defect held. A relaxation stops, often at its first step in the second functional, once it is predicted to gain under 4 meV more in the first or 8 meV in the second, and that gain is counted. One that runs out of steps may have up to 50 meV left. The size correction (after Kumagai and Oba) uses a static permittivity of 5 to 36 by axis.", "The remaining notes are on the crystal's structure and ground state.", "A crystal with this formula and space group has been made, but this one began from another, predicted structure, and needn't have the same arrangement of atoms.", "The gap in r²SCAN+rVV10 is typically 20 to 30% too narrow, by our tests."], "caution": "Some of these results are doubtful; see the notes after them.", "values": {"stable_charges": null, "transition_levels": null}, "structure": {"cell": {"a": 3.63, "c": 5.88}, "sites": [["Hf", "1a", 0, 0, 0], ["S", "2d", "1/3", "2/3", 0.2446]], "relaxed_in": "r²SCAN+rVV10", "starting_structure": "a guess, made by putting other elements into another crystal's structure, and relaxing or resizing it with learned potentials"}, "ground_state": {"method": "r²SCAN+rVV10", "program": "our DFT code", "energy_above_hull_meV_per_atom": 0, "magnetic_order": "none"}, "notes_on_the_results": {"notes": ["VASP then ran DD-RSH-CAM on two of the defect's structures and on the perfect cell, with the atoms held. Those are the states that were stable in r²SCAN or might become so, and the hybrid hasn't tested any other charge. The valence-band top is the perfect cell's highest level, moved by r²SCAN's step from its k-point to the true top, and the gap of 2.1 eV is DD-RSH-CAM's by our DFT code. These values leave out spin–orbit coupling, which hardly changes the ground state's gap. DD-RSH-CAM's share of exact exchange falls from 100% at short range to 13% at long range, which is the inverse of the crystal's electronic permittivity, and is half way between at 0.4 Å. Where a band edge is made of d levels whose shell isn't full, DD-RSH-CAM's gap can be far too wide: by 1 to 3 eV in the monoxides from MnO to NiO (Liu et al., 2020, J. Phys.: Condens. Matter 32, 015502). In our tests it is 0.7 eV too wide in TiO₂, whose shell is empty, and in LiCoO₂, whose cobalt has no moment, it is 6.5 eV where HSE06 gives 4.2.", "Its levels in DD-RSH-CAM aren't settled, since at a charge of 0 a carrier has a wide orbital, which in so small a cell gains up to 0.2 eV too much by exchange with itself.", "Counting from the valence-band top, the study from r²SCAN+rVV10's energies, in HSE06's gap of 1.9 eV, has (+1/0) shallow, about 0.024 eV from the conduction-band bottom by a hydrogen-like model.", "These further numbers aren't settled. By DD-RSH-CAM's own states, at +1 and 0, (+1/0) lies 0.26 eV below the conduction-band bottom. The energy of so spread an electron depends on the cell. At its one k-point, the perfect crystal's lowest empty level lies 0.20 eV above the conduction-band bottom, and the electron gains up to 0.23 eV by exchange with itself.", "The remaining notes are on the crystal's structure and ground state.", "The crystal's relaxation began in space group P-3m1 with 9 atoms in the primitive cell, and ended within 0.03 Å of a smaller cell in that group.", "Only estimates put some other structures of this formula higher, so one may still be lower. They rest on stored DFT results in our DFT code's r²SCAN, shifted by a fit to the scale of our DFT code's r²SCAN+rVV10. Only the shift depends on structures that a learned potential relaxed."]}, "run_times": {"this_property": ["Our DFT code, r²SCAN DFPT permittivity and Born charges with their ground state (3 atoms, 288 k-points, further k-points of its own for the field's response): 17 s on 4 vCPUs (AMD EPYC).", "Our DFT code, RPA@r²SCAN dielectric matrix at one q-point with its ground state (3 atoms, 9 k-points, 602 empty bands, 150 eV screening cutoff): 5 s on 4 vCPUs (AMD EPYC).", "Our DFT code, DD-RSH-CAM single point (3 atoms, 288 k-points): 20 s on 16 vCPUs (AMD EPYC).", "Our DFT code, DD-RSH-CAM's screened stand-in single point with band energies (3 atoms, 288 k-points, bands at 5 k-points): 48 s on 16 vCPUs (AMD EPYC).", "Our DFT code, r²SCAN single point, 2 runs (3 atoms): 4 s (196 k-points) and 5 s (700 k-points) on 4 vCPUs (AMD EPYC).", "Our DFT code, r²SCAN single point with band energies, 3 runs (3 atoms): from 6 s (196 k-points, bands at 119 k-points) to 6 s (320 k-points, bands at 4 k-points) on 4 vCPUs (AMD EPYC), summing to 18 s.", "Our DFT code, HSE06 single point with band energies (3 atoms, 288 k-points, bands at 4 k-points): 49 s on 16 vCPUs (Intel Xeon).", "Our DFT code, r²SCAN DFPT Γ-point phonons, permittivity and Born charges with their ground state (3 atoms, 288 k-points, further k-points of its own for the field's response): 27 s on 4 vCPUs (AMD EPYC).", "pydefect, finite-size charge corrections, 11 runs: 2 to 3 s each on 4 vCPUs (AMD EPYC), summing to 30 s.", "Its runs, timed or not, include those on the perfect crystal, and the semilocal search for the defect's structures."]}}